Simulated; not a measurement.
{"formula": "CdGa2Br2Cl6", "space_group": "P-3", "property": "relaxed structure and formation energy", "method": {"name": "r²SCAN+rVV10", "program": "dft", "known_error": "On layered crystals in our tests, it missed measured formation enthalpies by 0.08 eV per atom and volumes by 1.9% on average. Its competing phases and elements may have used any of our builds. Put on one zero, their energies agreed within 0.13 meV per atom in nine of ten, but about one magnetic run in fifty ended in another state."}, "notes": ["A learned potential took the relaxation's first steps, and DFT finished it. No distortion of lower symmetry was looked for, except any that an order of spins or orbitals brings, so the crystal may be unstable against one.", "The hull is built from a list of measured and predicted phases of these elements, in the same method. Most of those were relaxed by a learned potential and then loosely by DFT, which in a few left the potential's cell as it was.", "Our list of phases has no other structure of this formula, so none was compared.", "The gap of a halide in r²SCAN+rVV10 is typically 25 to 35% too narrow, by our tests."], "caution": "Some of these results are doubtful; see the notes after them.", "structure": {"cell": {"a": 6.327, "c": 9.194}, "sites": [["Cd", "1a", 0, 0, 0], ["Ga", "2d", "1/3", "2/3", 0.2546], ["Br", "2d", "1/3", "2/3", 0.4995], ["Cl", "6g", 0.0027, 0.343, 0.1649]], "relaxed_in": "r²SCAN+rVV10", "before_relaxation": {"source": "a calculated one from the Alexandria database", "space_group": "P-3", "cell": {"a": 6.399, "c": 11.361}, "sites": [["Cd", "1a", 0, 0, 0], ["Ga", "2d", "1/3", "2/3", 0.2128], ["Br", "2d", "1/3", "2/3", 0.4132], ["Cl", "6g", 0.0053, 0.3413, 0.1394]]}}, "values": {"formation_energy_eV_per_atom": -1.259, "energy_above_hull_meV_per_atom": 36, "cohesive_energy_eV_per_atom": 2.92, "band_gap_eV": 2.48, "gap_is_direct": false, "least_direct_gap_eV": 2.77, "density_g_per_cm3": 3.25, "volume_Å3_per_atom": 28.98, "magnetic_order": "none", "dimensions_of_bonding": 2, "is_polar": false, "nearest_neighbours_Å": {"Ga–Cl": 2.23, "Ga–Br": 2.25, "Cd–Cl": 2.64}, "neighbours": {"Cd": "6 Cl at 2.64 Å [CdCl₆ octahedron]", "Ga": "3 Cl at 2.23 Å and 1 Br at 2.25 Å [GaCl₃Br tetrahedron]", "Br": "1 Ga at 2.25 Å", "Cl": "1 Ga at 2.23 Å and 1 Cd at 2.64 Å (Ga–Cl–Cd 126°)"}, "lowest_mixture_of_other_formulas": [{"formula": "CdGa2Cl8", "space_group": "Pc", "share_of_atoms": 0.75, "formation_energy_eV_per_atom": -1.405, "structure_is_from": "the Materials Project"}, {"formula": "CdGa2Br8", "space_group": "Pc", "share_of_atoms": 0.25, "formation_energy_eV_per_atom": -0.962, "structure_is_by_analogy": true}], "energy_above_that_mixture_meV_per_atom": 36}, "notes_on_the_results": {"notes": ["The crystal's relaxation moved far from the starting structure.", "Through its 6 Cl, Cd shares corners with 6 Ga. Through its 1 Br and 3 Cl, Ga shares corners with 3 Cd.", "The strongest bonds, judged by their lengths, form layers, and the shortest contact between those is Br–Br at 3.65 Å.", "The formation energy is relative to hcp Cd, α-Ga, solid Br₂ and Cl₂ molecules.", "No moments survive from a start with parallel spins.", "The band gap is indirect, from a point near k = (0.67, −0.33, 0.42) to Γ. The least direct gap lies at Γ. Here k is in the reciprocal axes of the conventional cell."]}, "run_times": {"relaxation_and_ground_state": ["The learned potential PET-MAD, first guess at the structure, which DFT may not use (11 atoms): 13 s on 4 vCPUs (AMD EPYC).", "r²SCAN+rVV10 single point (11 atoms, 32 k-points, spin-polarised): 15 s on 4 vCPUs (Intel Xeon).", "r²SCAN+rVV10 relaxation, 3 runs (11 atoms): from 3 s (36 k-points, 2 steps) to 14 s (32 k-points, 11 steps) on 16 vCPUs (Intel Xeon), summing to 26 s.", "r²SCAN+rVV10 single point with band energies (11 atoms, 36 k-points, bands at 39 k-points): 13 s on 16 vCPUs (Intel Xeon).", "r²SCAN+rVV10 single point with band energies (11 atoms, 36 k-points, bands at 10 k-points): 6 s on 4 vCPUs (AMD EPYC).", "Together these used 13 vCPU-minutes."]}}